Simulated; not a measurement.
{"formula": "La2MgPt4Si3", "space_group": "P-4m2", "property": "surface energy and work function", "of": {"face": "(0 0 1)", "terminations": ["half a plane of Pt, with La at 1.16 Å beneath it as cut", "half a plane of Pt, with MgSi at 1.40 Å beneath it as cut"]}, "method": {"name": "r²SCAN on a slab", "program": "dft", "known_error": "In our r²SCAN tests, work functions were 0.2 eV too low on average and up to 0.7 (37 faces of 16 crystals), and five elements' mean surface energies within 21% of measurement; compounds' are untested."}, "notes": ["The surface stress is rough: in our test on one face of a metal, it went from 0.8 to 1.9 N/m with the mesh and the thickness.", "The cut leaves half of one plane on each side, and a face that ends in a whole plane can have very different values.", "The cut breaks 10.8 La–Mg (3.35 Å), 10.8 La–Pt (3.26 Å), 10.8 La–Si (3.35 Å), 8.1 Pt–Si (2.42 to 2.57 Å) and 5.4 Mg–Pt (2.57 Å) bonds per nm², for the two new faces together.", "The slab's two sides differ, so its energy and stress are their means, and any pair of numbers is in the order of the terminations.", "The slab is bare and stoichiometric. A learned potential (PET-OMat) chose its cut and starting positions, from which r²SCAN relaxed it, with its middle held. A reconstruction may have been missed, and no other thickness was tried.", "The values leave out spin–orbit coupling."], "values": {"mean_surface_energy_J_per_m2": 1.34, "work_function_eV": [3.31, 3.9], "mean_tensile_surface_stress_averaged_over_directions_N_per_m": 1.1, "outer_atoms_move_out_from_slab_middle_A": [{"Pt": -0.32}, {"Pt": -0.69}]}, "structure": {"cell": {"a": 4.303, "c": 10.158}, "sites": [["La", "2g", 0, 0.5, 0.2522], ["Mg", "1a", 0, 0, 0], ["Pt", "1c", 0.5, 0.5, 0.5], ["Pt", "1d", 0, 0, 0.5], ["Pt", "2g", 0, 0.5, 0.8625], ["Si", "1b", 0.5, 0.5, 0], ["Si", "2g", 0, 0.5, 0.6242]], "relaxed_in": "r²SCAN", "starting_structure": "a calculated one from the Alexandria database", "slab": {"atoms": 40, "thickness_A": 20.3, "surface_cell": {"a": 4.3, "b": 8.61, "gamma": 90.0}}}, "ground_state": {"method": "r²SCAN", "program": "dft", "energy_above_hull_meV_per_atom": 14, "magnetic_order": "none"}, "notes_on_the_results": {"notes": ["Another cut of this face gives 1.39 J/m², as the mean of its two sides."]}, "run_times": {"this_property": ["The learned potential PET-OMat, first guess at the structure, which DFT may not use (10 atoms): 7 s on 4 vCPUs (AMD EPYC).", "The learned potential PET-OMat, screening and relaxations of candidate slabs, 3 runs (at most 112 atoms): from 27 s (1 face) to 4.8 min (13 faces) on 16 vCPUs, summing to 6.4 min.", "r²SCAN relaxation in a fixed cell, 4 runs (cell with vacuum): from 20 s (20 atoms, 81 k-points, 4 steps) to 2.9 min (30 atoms, 36 k-points, 6 steps) on 16 vCPUs, summing to 6.4 min.", "r²SCAN single point, 8 runs: from 12 s (10 atoms, 1,183 k-points) to 68 s (40 atoms, 45 k-points, cell with vacuum) on 16 vCPUs (AMD EPYC), summing to 6.0 min.", "Together these used 5.0 vCPU-hours.", "These runs were for 4 cuts of its faces together."]}}